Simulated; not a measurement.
{"material": "amorphous Zr₆₆Ta₃₄ oxide", "family": "amorphous high-κ oxides", "design": {"base": "Zr", "second": "Ta", "second_percent": 34, "third": null, "third_percent": 0, "fourth": null, "fourth_percent": 0, "nitrogen": 0}, "nominal_atomic_percent": {"O": 68.45, "Ta": 10.73, "Zr": 20.82}, "method": "One cell of this glass, which learned potentials quenched from the melt and DFT then relaxed. One cell's values scatter about the glass's. Springs kept the hot anions from pairing. So fast a quench leaves more disorder than a real glass has, and the composition may really crystallise or unmix. VASP then calculated the cells in r²SCAN+rVV10 at one k-point, without spin. A cell counts as relaxed if no force is over 0.15 eV/Å. A learned potential proposes how the ions follow a strain or a field, and directions in which it slides are pinned. That can leave one cell's modulus a fifth too high. The moduli are Voigt's averages, an upper bound. Neighbours are counted within 1.32 times the cation's usual distance to its three nearest anions, and their means are over the cations. The mean bond length averages each kind of bond's median. The formation energy is from the elements' crystals and molecules, whose runs had their own cutoff and k-meshes, with no correction. The electrons' responses are plain r²SCAN's. The spectrum is of independent electrons on a finer mesh, with the empty bands raised by HSE06's shift. Tauc's line is fitted where α is 30,000 to 200,000 per cm, and no gap is given where it ends well below the cells' lowest transitions. The index is at 633 nm, from ε∞ in a finite field, with that spectrum's dispersion.", "check_against_measurements": {"summary": "Against measurements on dense films and bulk glasses of oxides and oxynitrides, this method's mean error, and its root-mean-square error in a change, were: density 1% low and 5% (45 cases); Young's modulus 18% low and 21% (29 cases); index 1% high and 3% (34 cases); dielectric constant κ 3% low and 37% (76 cases); Tauc gap 13% low and 23% (31 cases, and 1 with no value). Over amorphous materials of all sorts, they were 1% high and 2% for 50 bond lengths, and 1% high and 13% for 53 coordination numbers. No formation energy or thermal conductivity was compared.", "properties": {"density": {"bar": "met", "least_change_taken_as_resolved": "12%"}, "Young's modulus": {"bar": "missed, with an error in a change of 21% (23% among films), against a bar of 11% and 64% for predicting no change", "least_change_taken_as_resolved": "26%"}, "refractive index": {"bar": "missed, with an error in a change of 4.1% among films, against a bar of 3.5% and 19% for predicting no change", "least_change_taken_as_resolved": "7%"}, "dielectric constant κ": {"bar": "missed, with an error in a change of 37% (45% among films), against a bar of 15% and 90% for predicting no change", "least_change_taken_as_resolved": "57%"}, "Tauc gap": {"bar": "missed, with an error in a change of 23%, against a bar of 9% and 39% for predicting no change", "least_change_taken_as_resolved": "26%"}, "mean bond length": {"bar": "missed, with an error in a change of 2.7% among films, against a bar of 2% and 22% for predicting no change", "least_change_taken_as_resolved": "4%"}, "mean coordination number": {"bar": "missed, with an error in a change of 13% (15% among films), against a bar of 10% and 69% for predicting no change", "least_change_taken_as_resolved": "17%"}}}, "known_limit": "In the comparison with measurements, five of nine films with much La or Zr had a calculated κ of 1.6 to 1.8 times the measured one, though two of LaLuO₃ had a third too little. So a rise in κ that comes from adding either may not be real.", "atoms_in_the_cell": {"O": 67, "Ta": 10, "Zr": 21}, "density_g_per_cm3": 6.675, "youngs_modulus_gpa": 147.446, "mean_coordination": 6.419, "mean_bond_length_angstrom": 2.096, "formation_energy_ev_per_atom": -3.443, "static_dielectric_constant": 24.637, "refractive_index": 2.22, "tauc_gap_ev": 4.76, "bulk_modulus_gpa": 140.398, "shear_modulus_gpa": 55.641, "electronic_dielectric_constant": 4.741, "hse06_gap_between_levels_at_gamma_ev": 4.506, "failures": [], "structure_from_the_learned_potential": {"cubic_cell_side_angstrom": 10.627, "positions_angstrom": {"O": [[0.424, 2.074, 4.369], [10.477, 7.85, 2.077], [4.536, 5.838, 7.679], [3.139, 1.684, 3.637], [6.409, 1.127, 8.531], [8.918, 3.901, 5.218], [4.716, 2.884, 0.311], [6.409, 3.394, 2.807], [6.761, 4.728, 0.184], [9.949, 7.75, 7.903], [8.598, 8.583, 3.924], [9.695, 0.892, 9.167], [1.988, 6.753, 3.037], [6.111, 6.199, 3.18], [5.624, 7.124, 9.976], [7.411, 6.128, 8.187], [8.38, 3.676, 9.118], [5.033, 7.725, 5.168], [4.34, 4.83, 5.086], [1.334, 4.38, 9.309], [4.101, 3.44, 8.697], [4.205, 7.628, 1.981], [5.696, 1.087, 2.234], [9.795, 10.077, 6.891], [8.75, 5.686, 2.668], [1.552, 6.906, 10.359], [7.411, 7.178, 1.006], [10.572, 10.154, 4.42], [0.131, 5.027, 1.502], [1.181, 8.229, 5.73], [6.959, 5.557, 5.745], [4.213, 4.848, 2.39], [8.51, 0.182, 2.05], [0.866, 9.708, 0.135], [2.443, 9.583, 2.735], [3.729, 5.391, 10.515], [7.386, 2.13, 0.262], [5.769, 9.96, 0.02], [8.8, 8.826, 10.337], [0.814, 1.036, 2.051], [3.306, 8.839, 10.569], [7.753, 0.469, 5.186], [10.185, 3.013, 0.283], [2.506, 10.583, 5.531], [8.445, 2.156, 6.978], [0.352, 2.293, 6.897], [4.788, 10.159, 3.983], [7.569, 8.231, 6.083], [3.43, 0.614, 0.966], [8.9, 3.067, 2.495], [9.303, 6.134, 10.015], [3.599, 2.322, 6.412], [2.381, 3.242, 1.378], [4.439, 8.489, 7.883], [10.157, 6.352, 4.921], [1.494, 9.875, 8.343], [0.934, 4.443, 3.764], [3.81, 0.209, 8.791], [6.525, 9.07, 2.555], [6.93, 8.69, 8.45], [2.079, 4.66, 6.586], [10.12, 4.771, 7.479], [6.243, 3.394, 7.333], [1.781, 1.898, 9.674], [2.128, 7.143, 7.922], [5.47, 10.581, 6.461], [5.73, 2.134, 5.035]], "Ta": [[0.094, 6.155, 3.094], [4.122, 0.963, 5.169], [7.489, 1.745, 2.016], [6.693, 1.542, 6.553], [2.385, 0.134, 10.119], [2.853, 3.647, 10.171], [1.46, 0.316, 3.615], [3.848, 4.216, 6.792], [5.529, 10.051, 8.852], [7.652, 7.341, 9.732]], "Zr": [[2.486, 8.97, 6.907], [9.756, 1.047, 5.72], [9.79, 8.333, 5.677], [8.082, 4.465, 7.094], [4.097, 6.38, 3.799], [10.149, 9.654, 8.974], [6.647, 9.25, 4.59], [8.485, 8.78, 1.917], [0.426, 6.252, 8.734], [0.373, 3.976, 5.671], [4.664, 9.764, 1.853], [10.319, 2.702, 8.878], [0.451, 3.028, 2.261], [8.878, 4.519, 0.601], [7.47, 4.79, 3.875], [5.507, 6.048, 1.166], [6.214, 3.136, 9.516], [4.375, 2.802, 2.268], [1.846, 8.077, 1.348], [6.041, 7.168, 6.937], [3.573, 7.08, 9.35]]}}, "structure_relaxed_by_dft": {"cubic_cell_side_angstrom": 10.607, "positions_angstrom": {"O": [[0.439, 2.067, 4.346], [10.459, 7.832, 2.078], [4.514, 5.827, 7.683], [3.131, 1.67, 3.633], [6.42, 1.131, 8.502], [8.907, 3.884, 5.207], [4.717, 2.883, 0.314], [6.404, 3.385, 2.808], [6.749, 4.72, 0.187], [9.899, 7.732, 7.9], [8.57, 8.559, 3.918], [9.671, 0.897, 9.16], [1.983, 6.748, 3.052], [6.102, 6.199, 3.179], [5.618, 7.123, 9.948], [7.389, 6.102, 8.177], [8.357, 3.665, 9.097], [5.0, 7.711, 5.159], [4.336, 4.808, 5.071], [1.342, 4.383, 9.293], [4.105, 3.416, 8.672], [4.185, 7.601, 1.958], [5.687, 1.088, 2.229], [9.752, 10.064, 6.88], [8.735, 5.683, 2.66], [1.569, 6.887, 10.344], [7.406, 7.149, 1.0], [10.546, 10.132, 4.411], [0.137, 5.014, 1.499], [1.164, 8.206, 5.727], [6.941, 5.545, 5.741], [4.201, 4.844, 2.384], [8.501, 0.175, 2.07], [0.86, 9.678, 0.133], [2.448, 9.56, 2.728], [3.734, 5.372, 10.486], [7.391, 2.124, 0.269], [5.758, 9.952, 0.008], [8.784, 8.811, 10.327], [0.82, 1.027, 2.019], [3.303, 8.848, 10.561], [7.731, 0.477, 5.161], [10.17, 3.015, 0.279], [2.489, 10.545, 5.509], [8.44, 2.159, 6.98], [0.367, 2.284, 6.871], [4.781, 10.149, 3.972], [7.536, 8.219, 6.071], [3.426, 0.645, 0.969], [8.899, 3.066, 2.492], [9.3, 6.119, 10.003], [3.559, 2.316, 6.403], [2.389, 3.236, 1.382], [4.434, 8.482, 7.872], [10.107, 6.336, 4.918], [1.494, 9.862, 8.331], [0.939, 4.438, 3.756], [3.807, 0.231, 8.781], [6.506, 9.049, 2.526], [6.93, 8.679, 8.433], [2.076, 4.673, 6.578], [10.105, 4.757, 7.471], [6.221, 3.392, 7.305], [1.783, 1.904, 9.652], [2.13, 7.124, 7.906], [5.45, 10.563, 6.46], [5.698, 2.136, 5.024]], "Ta": [[0.086, 6.134, 3.097], [4.104, 0.95, 5.179], [7.485, 1.742, 2.03], [6.691, 1.546, 6.534], [2.382, 0.133, 10.102], [2.857, 3.626, 10.152], [1.454, 0.318, 3.601], [3.848, 4.204, 6.781], [5.521, 10.033, 8.812], [7.645, 7.322, 9.702]], "Zr": [[2.481, 8.943, 6.892], [9.741, 1.052, 5.702], [9.75, 8.316, 5.671], [8.072, 4.453, 7.077], [4.064, 6.362, 3.784], [10.122, 9.639, 8.957], [6.622, 9.227, 4.562], [8.474, 8.752, 1.907], [0.435, 6.233, 8.72], [0.385, 3.969, 5.664], [4.652, 9.749, 1.832], [10.3, 2.7, 8.864], [0.449, 3.017, 2.246], [8.856, 4.516, 0.606], [7.447, 4.79, 3.875], [5.503, 6.043, 1.167], [6.211, 3.121, 9.5], [4.364, 2.785, 2.272], [1.839, 8.062, 1.352], [6.025, 7.146, 6.918], [3.574, 7.063, 9.342]]}}, "run_times": ["melt and quench on the learned potential PET-MAD-S 1.6 (with VASP's single points, to correct its pressure), 6 runs (98 to 102 atoms): 5,400 to 8,865 s each on 4 vCPUs (AMD EPYC).", "r²SCAN+rVV10 relaxation in VASP, 6 runs (98 to 102 atoms): 266 to 1,012 s each on 16 vCPUs (AMD EPYC, Intel Xeon).", "r²SCAN response to a field in VASP, 4 runs (98 to 102 atoms): 1,520 to 2,243 s each on 16 vCPUs (AMD EPYC).", "r²SCAN+rVV10 force constants in VASP, 4 runs (98 to 102 atoms): 425 to 784 s each on 16 vCPUs (AMD EPYC, Intel Xeon).", "r²SCAN+rVV10 elastic constants in VASP, 6 runs (98 to 102 atoms): 612 to 1,377 s each on 16 vCPUs (AMD EPYC, Intel Xeon).", "HSE06 levels in VASP, 4 runs (98 to 102 atoms): 181 to 383 s each on 16 vCPUs (AMD EPYC, Intel Xeon).", "r²SCAN optical spectrum in VASP, 4 runs (98 to 102 atoms): 546 to 744 s each on 16 vCPUs (AMD EPYC, Intel Xeon)."]}